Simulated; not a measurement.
{"formula": "C5H12ClNO", "space_group": "P2_1/c", "property": "relaxed structure and formation energy", "method": {"name": "r²SCAN+rVV10", "program": "dft", "known_error": "On molecular and organic crystals with hydrogen in our tests, none with a Hubbard U, it put 14 formation energies 0.1 eV per atom below their measured enthalpies, and made volumes 5% too small, on average. Its competing phases and elements may have used any of our builds. Put on one zero, their energies agreed within 0.13 meV per atom in nine of ten, but about one magnetic run in fifty ended in another state."}, "notes": ["The hull is built from a list of measured and predicted phases of these elements, in the same method. Most of those were relaxed by a learned potential and then loosely by DFT, which in a few left the potential's cell as it was.", "The formation energy leaves out zero-point energy, which matters with so much hydrogen, and in our tests those of compounds rich in N–H bonds lay 0.06 to 0.19 eV per atom below their measured enthalpies.", "The cohesive energy is relative to free atoms, and not to free molecules.", "An organic compound can lie far above the hull and still keep, since its bonds change only over high barriers.", "The groups are judged by their atoms' distances, and leave out bonds to metals.", "A label such as C1 counts that element's sites, in the structure's order.", "The formation energy is relative to graphite, H₂ molecules, O₂ molecules, N₂ molecules and Cl₂ molecules.", "In a crystal of molecules, the gap in r²SCAN+rVV10 was typically 35 to 45% narrower than by G₀W₀ in our tests."], "values": {"formation_energy_eV_per_atom": -0.324, "energy_above_hull_meV_per_atom": 144, "cohesive_energy_eV_per_atom": 4.1, "band_gap_eV": 4.77, "gap_is_direct": true, "least_direct_gap_eV": 4.77, "density_g_per_cm3": 1.4, "volume_Å3_per_atom": 8.15, "magnetic_order": "none", "covalent_groups_of_non_metals_per_formula_unit": {"C5H10ClN": 1, "H2O": 1}, "dimensions_of_bonding": 0, "is_polar": false, "nearest_neighbours_Å": {"H–O": 0.98, "H–N": 1.02, "C–H": 1.09, "C–Cl": 1.83}, "neighbours": {"C1": "1 H at 1.09 Å, 2 C at 1.51 Å (C–C–C 112°) and 1 Cl at 1.83 Å", "C2 and C3": "2 H at 1.09 to 1.10 Å (107 to 108° apart) and 2 C at 1.51 to 1.53 Å (C–C–C 109 to 110°)", "C4 and C5": "2 H at 1.09 to 1.10 Å (107° apart), 1 N at 1.47 Å and 1 C at 1.53 Å (N–C–C 112 to 114°)", "H1, H2, H3, H5, H6, H7, H9, H10 and H12": "1 C at 1.09 to 1.10 Å", "H4": "1 N at 1.02 Å, facing 1 O at 2.24 Å (N–H···O 151°)", "H8": "1 O at 0.98 Å, facing 1 O at 1.84 Å (O–H···O 177°)", "H11": "1 O at 1.00 Å, facing 1 N at 1.74 Å (O–H···N 173°)", "O": "2 H at 0.98 and 1.00 Å (105° apart)", "N": "1 H at 1.02 Å and 2 C at 1.47 Å (C–N–C 111°)", "Cl": "1 C at 1.83 Å"}, "lowest_mixture_of_other_formulas": [{"formula": "CH4", "space_group": "I-43m", "share_of_atoms": 0.375, "formation_energy_eV_per_atom": -0.258, "structure_is_from": "the Materials Project"}, {"formula": "NH4Cl", "space_group": "P-43m", "share_of_atoms": 0.3, "formation_energy_eV_per_atom": -0.706, "structure_is_from": "the Materials Project"}, {"formula": "C", "share_of_atoms": 0.175}, {"formula": "H2O", "space_group": "R-3", "share_of_atoms": 0.15, "formation_energy_eV_per_atom": -1.067, "structure_is_from": "the Materials Project"}], "energy_above_that_mixture_meV_per_atom": 144}, "measured": ["Measured at 190 K: a = 5.298 Å, b = 25.481 Å, c = 5.276 Å and β = 97.13° (Socha et al., CrystEngComm, 2021; COD 7241908). The relaxed volume is 7.7% smaller. In the measured cell, the relaxed fractional coordinates put every atom but H within 0.09 Å of its measured place, and every H within 0.22 Å. A measured place of H is often rough, above all where it was found with X-rays, which hardly see H and put it too near the atom that it is bonded to.", "Measured: volume 8.83 Å³/atom (190 K, diffraction).", "Measured: volume 8.69 Å³/atom (100 K, diffraction).", "Measured: volume 9.05 Å³/atom (173 K, diffraction)."], "structure": {"cell": {"a": 5.154, "b": 25.162, "c": 5.058, "beta": 96.11}, "sites": [["C", "4e", 0.0163, 0.085, 0.1441], ["C", "4e", 0.0541, 0.6423, 0.4214], ["C", "4e", 0.1062, 0.0775, 0.4364], ["C", "4e", 0.1766, 0.1785, 0.1711], ["C", "4e", 0.3267, 0.1169, 0.5198], ["H", "4e", 0.0581, 0.5844, 0.9473], ["H", "4e", 0.1132, 0.6475, 0.6336], ["H", "4e", 0.1231, 0.2199, 0.1308], ["H", "4e", 0.1087, 0.1844, 0.5552], ["H", "4e", 0.1642, 0.0703, 0.0232], ["H", "4e", 0.1743, 0.0368, 0.4756], ["H", "4e", 0.2198, 0.6541, 0.3161], ["H", "4e", 0.2718, 0.7416, 0.756], ["H", "4e", 0.3441, 0.1697, 0.0618], ["H", "4e", 0.3867, 0.1135, 0.7325], ["H", "4e", 0.4499, 0.7075, 0.9625], ["H", "4e", 0.4972, 0.1065, 0.4186], ["O", "4e", 0.2755, 0.7254, 0.9326], ["N", "4e", 0.2607, 0.1724, 0.4555], ["Cl", "4e", 0.266, 0.5427, 0.4516]], "relaxed_in": "r²SCAN+rVV10", "before_relaxation": {"source": "a measured one from the Crystallography Open Database", "space_group": "P2_1/c", "cell": {"a": 5.298, "b": 25.481, "c": 5.276, "beta": 97.13}, "sites": [["C", "4e", 0.0103, 0.0843, 0.1535], ["C", "4e", 0.055, 0.6409, 0.412], ["C", "4e", 0.0956, 0.0774, 0.4364], ["C", "4e", 0.1721, 0.1762, 0.1804], ["C", "4e", 0.3141, 0.1154, 0.5192], ["H", "4e", 0.0483, 0.5845, 0.9654], ["H", "4e", 0.0985, 0.6446, 0.5991], ["H", "4e", 0.1247, 0.2132, 0.1437], ["H", "4e", 0.134, 0.1827, 0.539], ["H", "4e", 0.1517, 0.0731, 0.0565], ["H", "4e", 0.1529, 0.0408, 0.4711], ["H", "4e", 0.2047, 0.6517, 0.3294], ["H", "4e", 0.289, 0.7396, 0.79], ["H", "4e", 0.3154, 0.1674, 0.084], ["H", "4e", 0.36, 0.1125, 0.7064], ["H", "4e", 0.421, 0.7101, 0.958], ["H", "4e", 0.4644, 0.1047, 0.4375], ["O", "4e", 0.2826, 0.7255, 0.9308], ["N", "4e", 0.256, 0.1704, 0.4547], ["Cl", "4e", 0.2654, 0.5432, 0.4427]]}}, "notes_on_the_results": {"notes": ["DFT reaches this structure both by itself and after a learned potential has taken the relaxation's first steps. No distortion of lower symmetry was looked for, except any that an order of spins or orbitals brings, so the crystal may be unstable against one.", "Its volume ends 8% smaller than in the measured structure from which it began. The calculation leaves out thermal and zero-point expansion.", "The strongest bonds, judged by their lengths, form separate C₅H₁₀NCl and H₂O groups, and the shortest contact between those is H–N at 1.74 Å. Between atoms other than H it is O–N at 2.74 Å.", "Another structure of this formula, a measured one (COD 7219502) in space group P2_1/c too, made of separate Cl and C₅H₁₂ON groups, lies 41 meV per atom below the crystal. That structure has a formation energy of −0.365 eV per atom and 8.3 Å³ per atom, and is listed with 80 atoms in its primitive cell. On its own mesh of k-points, that structure's gap is 6.2 eV in r²SCAN+rVV10.", "No moments survive from a start with parallel spins.", "The band gap is direct, at Γ."]}, "run_times": {"relaxation_and_ground_state": ["The learned potential PET-MAD, first guess at the structure, which DFT may not use (80 atoms): 29 s on 4 vCPUs (AMD EPYC).", "r²SCAN+rVV10 single point, 2 runs (80 atoms, 20 k-points, spin-polarised): 21 to 24 s each on 16 vCPUs (Intel Xeon).", "r²SCAN+rVV10 relaxation, 4 runs (80 atoms): from 22 s (15 k-points, 5 steps) to 42 s (56 k-points, 2 steps) on 16 vCPUs (Intel Xeon), summing to 2.1 min.", "r²SCAN+rVV10 single point with band energies, 2 runs (80 atoms, 21 k-points): 7 s (bands at 5 k-points) and 36 s (bands at 66 k-points) on 16 vCPUs.", "Together these used 58 vCPU-minutes."]}}